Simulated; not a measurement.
{"formula": "V5Mn", "space_group": "Cmmm", "property": "magnetocrystalline anisotropy and orbital moments", "method": {"name": "r²SCAN with spin–orbit coupling, in the projected form, by second variation, summed by tetrahedra", "program": "dft", "known_error": "On 20 ferromagnetic metals in our tests, given their measured structures and orders, it had the measured easy direction for 16 and the anisotropy constant within a factor of two for 10, but another order can reverse its sign. r²SCAN has no unique form for spins that can tilt. On 60 random magnets with small cells, in the DFT code but with smearing, older PAW data and coarser k-meshes, the spin–orbit part in its multicollinear form, which we trust less, differed from the projected form's by a median of 21%, and had the other sign for 6. In the projected form, second variation came within 10% of self-consistent runs for 56 of the 58 of those that had both."}, "notes": ["In the calculated order, spins are opposed in all of the Mn–V2 pairs at 2.56 Å and in all of the Mn–V1 pairs at 2.57 Å. An element's sites are numbered as they come in the structure. The real crystal's pattern can be another.", "The anisotropy is for 0 K, and includes the dipolar energy. We haven't tested the orbital moments against measurements.", "The remaining notes are on the crystal's structure and ground state.", "r²SCAN can give a metal moments that are too large, or that the real one lacks, and can choose the wrong order."], "values": {"anisotropy_constant_MJ_per_m3": 0.011, "anisotropy_energy_meV_per_magnetic_atom": 0.0014, "easy_axis": "b", "hard_axis": "a", "direction_is_clear_of_the_k_point_error": true, "orbital_moments_μB": {"spins along b": {"V1": -0.022, "V2": -0.011, "V3": -0.002, "Mn": 0.009}, "spins along c": {"V1": -0.021, "V2": -0.012, "V3": -0.004, "Mn": 0.009}}}, "structure": {"cell": {"a": 4.211, "b": 12.559, "c": 2.96}, "sites": [["V", "2a", 0, 0, 0], ["V", "4i", 0, 0.3341, 0], ["V", "4j", 0, 0.169, 0.5], ["Mn", "2c", 0.5, 0, 0.5]], "relaxed_in": "r²SCAN", "starting_structure": "a calculated one from the Alexandria database"}, "ground_state": {"method": "r²SCAN", "program": "dft", "energy_above_hull_meV_per_atom": null, "magnetic_order": "antiferromagnetic"}, "notes_on_the_results": {"notes": ["Spin–orbit coupling is added to the collinear state by second variation. In r²SCAN the spin moments within atomic spheres are V1 ±1.28, V2 ±0.73, V3 ±0.27, Mn ±2.21 μB. The magnetic atoms are taken to be those of V1, V2 and Mn.", "The easiest direction is b. Spins along c cost 0.0014 meV per magnetic atom more, and along a, the hardest, 0.0149. The barrier between the first two is K = 0.0114 MJ/m³, to within about 0.0046 from the k-points and how they are summed.", "In meV per magnetic atom, the energy along c less that along b is made of +0.0036 from spin–orbit coupling in second variation with smearing, +0.0002 from removing the smearing and −0.0024 from the dipolar fields between the atoms (without a sample's shape). Half the change in each element's spin–orbit energy is V +0.0035, Mn +0.0000. That splits what two elements cause together equally between them, and would add up to the first part if second order were exact.", "Orbital moments are means over a site's atoms, projected on orthogonalised (Löwdin) atomic orbitals, in second variation, and positive where parallel to the atom's spin.", "The dipolar part is summed over the spin density of the run without spin–orbit coupling. It leaves out each atom's field on itself, taking an atom to be all the points that lie nearest to it. With touching spheres as the atoms, it would be −0.0022 meV per magnetic atom, in place of −0.0024.", "In its projected form, r²SCAN sees the spin density only along the direction that is being tested, so a tilt of the spins away from that direction has no exchange field.", "The finest k-mesh has 2,352 points. The directions' energies are summed on it by tetrahedra, which have no smearing but converge more slowly with the k-mesh. The density, the spin and orbital moments and the elements' shares have a Gaussian smearing of 0.1 eV. The PAW data and the cutoff, of 528 eV, are the defaults of the DFT code.", "The remaining notes are on the crystal's structure and ground state.", "The energy above the hull isn't given."]}, "run_times": {"this_property": ["r²SCAN single point (12 atoms, 294 k-points, spin-polarised): 27 s on 8 vCPUs (Intel Xeon).", "NumPy and SciPy, dipolar sum over the spin density: 5 s on 8 vCPUs (Intel Xeon).", "r²SCAN single point with force-theorem magnetic anisotropy, continued from the converged state (12 atoms, 294 k-points, 2,352-point k-mesh for the non-self-consistent bands, spin-polarised): 6.0 min on 8 vCPUs (Intel Xeon).", "Together these used 52 vCPU-minutes."]}}